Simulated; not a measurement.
{"formula": "Sc(TeO3)F", "space_group": "Pnna", "property": "point defect", "of": {"defect": "Te vacancy"}, "method": {"name": "r²SCAN supercell at one k-point, searched from several starting structures in PBEsol, corrected for its size, and set against HSE06's band edges", "program": "VASP 6.6.1, with our DFT code for the band edges and the permittivity, and pydefect 0.10.1 for the correction"}, "notes": ["The band edges are HSE06's, by our DFT code, 4.6 eV apart. Aligned by the mean electrostatic potential, HSE06's valence-band top lies 0.50 eV below r²SCAN's, and its conduction-band bottom 0.38 eV above r²SCAN's, whose gap is 3.72 eV with the supercell's settings. These values leave out spin–orbit coupling, which narrows the ground state's gap by 0.02 eV. Unless it is said below, a deep level stays put while those edges move, so its depth changes by that edge's shift.", "Only the nearest neighbours are listed, so longer bonds may be left out.", "The remaining notes are on the crystal's structure and ground state.", "The gap in r²SCAN is typically 20 to 30% too narrow, by our tests."], "caution": "Some of these results are doubtful; see the notes after them.", "values": {"stable_charges": null, "transition_levels": null, "formation_energy_with_fermi_level_at_valence_band_top_eV": null, "formation_energy_with_fermi_level_in_mid_gap_eV": null}, "structure": {"cell": {"a": 5.796, "b": 22.125, "c": 5.538}, "sites": [["Sc", "4c", 0.25, 0, 0.1776], ["Sc", "4d", 0.072, 0.25, 0.25], ["Te", "8e", 0.2067, 0.6076, 0.8046], ["O", "8e", 0.0455, 0.1606, 0.3508], ["O", "8e", 0.0561, 0.5505, 0.5948], ["O", "8e", 0.1367, 0.5608, 0.0749], ["F", "8e", 0.1849, 0.7315, 0.5019]], "relaxed_in": "r²SCAN", "starting_structure": "a measured one from the Crystallography Open Database"}, "ground_state": {"method": "r²SCAN", "program": "our DFT code", "energy_above_hull_meV_per_atom": 0, "magnetic_order": "none"}, "notes_on_the_results": {"notes": ["Charges from +2 to −4 were calculated, in a supercell of 192 atoms whose images lie 11.6 Å apart. There, at one mean-value k-point, away from Γ, VASP relaxed 50 defect structures with PBEsol, and then, with r²SCAN, the best at each charge that the defect held. A relaxation stops, often at its first step in the second functional, once it is predicted to gain under 4 meV more in the first or 8 meV in the second, and that gain is counted. One that runs out of steps may have up to 50 meV left. The size correction (after Kumagai and Oba) uses a static permittivity taken as 11.1 to 14.3 by axis. In our DFT code's perturbation theory with r²SCAN a polar vibration is too near zero in frequency to fix the permittivity, and that vibration is taken as real and very soft.", "The defect's levels aren't settled, since at a charge of +2, −3 and −4 a run didn't finish or didn't settle.", "The study goes on without counting those runs of the defect, so none of the numbers below is settled. That leaves no calculated state at a charge of +2, −3 and −4, though one there may be stable. It may lie far lower, so any formation energy below may be far too high, and any charge beyond those that were calculated is a guess. As the Fermi level rises through the gap, the defect's charge goes from +1 to −1, then −2. (+1/−1) isn't settled: it comes out 1.07 eV above the valence-band top and 3.53 eV below the conduction-band bottom, but would move towards the trapped hole's level by as much as that one is too deep, divided by its change of charge. The crossing (+1/−2) doesn't depend on that, and lies 1.27 eV above the valence-band top. (−1/−2) lies 1.69 eV above the valence-band top and 2.91 eV below the conduction-band bottom: its hole traps itself on a single O (one with 2 Sc neighbours). That comes from the closed shell's own orbital, counted from the band edge, which avoids the self-interaction that spreads such a carrier. This level moves with that edge, so HSE06's shift is no part of its depth.", "At a charge of −2, its 3 nearest O (at first 1.86 to 1.93 Å away) move about 0.45 Å outwards. At a charge of +1, with one unpaired electron and 80% of the atoms' spin on two O, one O atom nearby moves 2.4 Å, into the empty site, and then has 2 O at 1.33 to 1.41 Å. At a charge of −1 the defect has the trapped hole. 70% of its orbital is on one O, with 9% on another O nearby. The first O's 2 bonds to Sc, of 1.93 Å, lengthen by 0.12 Å.", "Formation energy, not settled: 3.22 eV with the Fermi level in mid-gap (3.99 eV at the valence-band top and −1.38 eV at the conduction-band bottom), under the conditions of growth that favour the defect most, with a chemical potential, counted from the element at 0 K, of −1.06 eV for Te, in equilibrium with O₂ gas at 1000 K and 1 bar, solid ScF₃ from the Materials Project and solid Sc₂TeO₆ from the Materials Project. Under the conditions that favour it least, it costs 1.06 eV more. Where the energy is below zero, the defect would form until it had moved the Fermi level.", "At a charge of −1 the defect can capture an electron from the conduction-band bottom, which frees 2.91 eV. Its luminescence isn't settled, since its levels aren't, so these numbers are only for information. The atoms then move, by 3.1 amu^½ Å in mass-weighted distance, and give 1.16 eV to phonons, so the emission peaks at 1.74 eV. Of that relaxation, 0.21 eV is the correction for the cell's size, mostly for the ions' polarisation beyond it. The motion and its forces are only those within the cell. By the forces that set off that motion, the phonons' mean energy is 59 meV, and so the Huang–Rhys factor is 20. That makes the band 0.62 eV wide at half its height in the cold, and 0.68 eV at 300 K. The two states' parabolas cross 0.65 eV up, which is the classical barrier to capture without light. Any error in HSE06's gap passes into these energies.", "At a charge of +2, 0, −3 and −4 at least one starting structure didn't settle, or rearranged the whole cell, and is left out. At a charge of −2 or above, the vacancy's holes can bond the anions around it in many ways. So further starting structures brought those anions together, or moved one towards the empty site. The most promising new structures, if any, were also relaxed in r²SCAN, and count where it finds them clearly lower. A still lower one isn't ruled out."], "on_the_method": {"known_error": "This sort of defect wasn't checked systematically, but donors' levels deeper than 0.1 eV were 0.4 eV from measured ones on average, and anion vacancies' 0.6 eV; formation energies were 0.5 eV off for Schottky and Frenkel pairs, nearly all in halides, and a like calculation of neutral oxygen vacancies was 0.8 eV off."}}, "run_times": {"this_property": ["Our DFT code, r²SCAN single point (48 atoms, 18 k-points): 24 s on 4 vCPUs (Intel Xeon).", "Our DFT code, HSE06 single point with band energies (48 atoms, 12 k-points, bands at 1 k-point): 3.4 min on 32 vCPUs (Intel Xeon).", "Our DFT code, r²SCAN single point with band energies (48 atoms, 30 k-points, bands at 4 k-points): 24 s on 16 vCPUs (Intel Xeon).", "Our DFT code, r²SCAN DFPT Γ-point phonons, permittivity and Born charges with their ground state (48 atoms, 18 k-points, further k-points of its own for the field's response): 3.6 min on 16 vCPUs (AMD EPYC).", "pydefect, finite-size charge corrections, 41 runs: 2 to 9 s each on 4 vCPUs, summing to 2.6 min.", "Its runs, timed or not, include those on the perfect crystal, and any on an element, but not those behind its hull of competing phases."]}}